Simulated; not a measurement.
{"formula": "Hf2Fe3Sn", "space_group": "P6_3/mmc", "property": "altermagnetism and spin splitting", "method": {"name": "r²SCAN", "program": "dft", "known_error": "Its classing of a given order agreed with a second analysis for all 137 antiferromagnets in our tests, so it is as sure as the calculated order and structure."}, "notes": ["The values leave out spin–orbit coupling.", "The remaining notes are on the crystal's structure and ground state.", "r²SCAN puts the magnetic metals Cr, Fe and Co too low in energy beside many of their compounds, so one that has been made can seem unstable, most of all where that element is among its competing phases.", "r²SCAN can give a metal moments that are too large, or that the real one lacks, and can choose the wrong order."], "caution": "The crystal's structure or ground state is in some doubt; see the notes after the results.", "structure": {"cell": {"a": 5.142, "c": 8.403}, "sites": [["Hf", "4f", "1/3", "2/3", 0.0659], ["Fe", "6h", 0.8216, 0.6432, 0.25], ["Sn", "2a", 0, 0, 0]], "relaxed_in": "r²SCAN", "starting_structure": "a calculated one from the Alexandria database"}, "values": {"is_altermagnet": false, "largest_spin_moment_within_a_sphere_μB": 2.42, "best_other_order_less_best_altermagnet_meV_per_magnetic_atom": -304}, "ground_state": {"method": "r²SCAN", "program": "dft", "energy_above_hull_meV_per_atom": 36, "magnetic_order": "antiferromagnetic", "kind_of_order_is_decided_in_this_method": false}, "notes_on_the_results": {"notes": ["In the calculated order, spins are parallel out to 4.46 Å, and opposed in half of the Fe–Fe pairs at 4.49 Å and in half at 5.09 Å. The real crystal's pattern can be another.", "It isn't an altermagnet, since a translation takes one spin's atoms to the other's, which makes the two spins' bands the same at every k-point. Of the orders that were searched, the best altermagnet lies 304 meV per Fe higher. That compares the best order of each sort on the structure and k-points of the search's rougher runs, and so leaves out what each gains by relaxing.", "The remaining notes are on the crystal's structure and ground state.", "The magnetic order is undecided, since the lowest states are too close to rank with confidence.", "In its magnetic order, a distortion shifts atoms by up to 0.01 Å, which is averaged out in the structure that is given."]}}